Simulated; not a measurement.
{"formula": "K2CuBr5", "space_group": "I4mm", "property": "orbital make-up of the electronic states", "method": {"name": "r²SCAN+rVV10, with Löwdin's projections of the states", "program": "our DFT code", "known_error": "In our tests on 61 crystals, our DFT code and VASP agreed within 0.05 eV on a centre and 1 point on a share nine times in ten, but another choice of orbitals often changes a share by 10 to 60% of itself, and typically moves a centre by 0.1 eV, or by 0.3 for an early metal's d and 0.7 for a metal's p."}, "notes": ["Our DFT code projects the states on free atoms' orbitals, made orthogonal by Löwdin's method, and our own script averages over energy, so counts and shares are approximate.", "A shell's centre is the mean energy of the middle 80% of its filled states, over all its element's atoms, and its marks are the means around their 10% and 90% points. Its count includes its share of the bonds, so a formally empty shell has one too.", "Energies are from the valence-band top, and states are counted down to −12 eV, or −17 for K 3p and Br 4p. A shell may have gaps between its marks, so its centre is a mean and needn't be a level. Weight in a distant band can pull a mark far out, and the centre too.", "The shares of the highest filled and the lowest empty state are means over any states that are degenerate with them. Those within 0.3 eV can differ, since a flatter band nearby can outweigh that state.", "The rest of the states lies in shells that aren't named, such as most elements' outer s, or in no orbital, as between the atoms. Most metals' empty p shells aren't projected on, so their neighbours' counts and shares take in part of that weight.", "These states are calculated without spin–orbit coupling, which would split Br 4p."], "caution": "The crystal's structure or ground state is in some doubt; see the notes after the results.", "structure": {"cell": {"a": 7.541, "c": 8.609}, "sites": [["K", "4b", 0, 0.5, 0], ["Cu", "2a", 0, 0, 0.2164], ["Br", "2a", 0, 0, 0.9092], ["Br", "8c", 0.2215, 0.2215, 0.253]], "relaxed_in": "r²SCAN+rVV10", "starting_structure": "a calculated one from the Alexandria database"}, "values": {"filled_shells": {"K 3p": {"electrons_per_atom": 6.0, "centre_eV": -12.76, "lower_mark_eV": -12.8, "upper_mark_eV": -12.7}, "Cu 3d": {"electrons_per_atom": 9.4, "centre_eV": -2.58, "lower_mark_eV": -3.9, "upper_mark_eV": -1.1}, "Br 4p": {"electrons_per_atom": 5.5, "centre_eV": -2.05, "lower_mark_eV": -3.9, "upper_mark_eV": -0.6}}, "shares_within_0.3_eV_of_the_valence_band_top_percent": {"Br 4p": 84, "Cu 3d": 14, "the rest": 2}, "shares_within_0.3_eV_of_the_conduction_band_bottom_percent": {"Br 4p": 75, "Cu 3d": 23, "the rest": 2}, "shares_of_the_highest_filled_state_percent": {"Br 4p": 82, "Cu 3d": 16, "the rest": 2}, "shares_of_the_lowest_empty_state_percent": {"Br 4p": 69, "Cu 3d": 30, "the rest": 2}}, "ground_state": {"method": "r²SCAN+rVV10", "program": "our DFT code", "energy_above_hull_meV_per_atom": 42, "magnetic_order": "none"}, "notes_on_the_results": {"notes": ["The highest energy at which K 3p holds most of the states is −12.67 eV, and the next band begins 7.80 eV above that.", "The remaining notes are on the crystal's structure and ground state.", "In r²SCAN+rVV10, a gap as narrow as this crystal's is often half the real one, or less."]}, "run_times": {"this_property": ["Our DFT code, r²SCAN+rVV10 single point with density of states (8 atoms, 6×6×6 k-mesh, 11×11×11 k-mesh for the density of states): 27 s on 16 vCPUs (Intel Xeon)."]}}